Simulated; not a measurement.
{"formula": "In3AlAs4", "space_group": "P-43m", "property": "point defect", "of": {"defect": "In vacancy"}, "method": {"name": "HSE06 supercell at one k-point, with the atoms relaxed from where r²SCAN+rVV10 left them after a search in PBEsol, and corrected for its size", "program": "VASP 6.6.1, with our DFT code for the band gap and the permittivities, and pydefect 0.10.1 for the correction", "known_error": "This sort of defect wasn't checked systematically, but donors' levels deeper than 0.1 eV were 0.3 eV from measured ones on average, and anion vacancies' 0.5 eV; those tests had no relaxation in the hybrid."}, "notes": ["Charges from +3 to −3 were calculated, in a supercell of 48 atoms whose images lie 10.3 Å apart. There, at one mean-value k-point, away from Γ, VASP relaxed 43 defect structures with PBEsol, and then, with r²SCAN+rVV10, the best at each charge that the defect held. A relaxation stops, often at its first step in the second functional, once it is predicted to gain under 4 meV more in the first or 8 meV in the second, and that gain is counted. One that runs out of steps may have up to 50 meV left. The size correction (after Kumagai and Oba) uses a static permittivity of 13.6."], "caution": "Some of these results are doubtful; see the notes after them.", "values": {"host_band_gap_eV": 1.03, "further_charges_may_be_stable": true}, "structure": {"cell": {"a": 5.972}, "sites": [["In", "3c", 0, 0.5, 0.5], ["Al", "1a", 0, 0, 0], ["As", "4e", 0.2391, 0.2391, 0.2391]], "relaxed_in": "r²SCAN+rVV10", "starting_structure": "an ordered model of a disordered alloy, made by putting other elements into a structure from the Materials Project or the Crystallography Open Database and relaxing it with the learned potential PET-OMat"}, "ground_state": {"method": "r²SCAN+rVV10", "program": "our DFT code", "energy_above_hull_meV_per_atom": 8, "magnetic_order": "none"}, "notes_on_the_results": {"notes": ["VASP then relaxed the perfect cell and seven of the defect's structures in HSE06, on the same lattice but without dispersion forces. The perfect cell's atoms hardly moved. The valence-band top is the perfect cell's highest level, moved by r²SCAN's step from its k-point to the true top, and the gap of 1.0 eV is HSE06's by our DFT code.", "With r²SCAN+rVV10, VASP also ran the states that are stable or nearly so in a larger supercell, of 96 atoms whose images lie 14.6 Å apart, but at a charge of −1, a carrier that was held in the first cell didn't stay localised there. So they all keep the first cell's energies, of which that state's is less sure than usual.", "As the Fermi level rises through the gap, the defect's charge goes from +3 to +1, then −3. (+3/+1) lies 0.25 eV above the valence-band top and 0.78 eV below the conduction-band bottom. It takes more than one electron at once (negative U), and there the charge +2 lies 0.28 eV higher. (+1/−3) lies 0.84 eV above the valence-band top and 0.19 eV below the conduction-band bottom. It takes more than one electron at once (negative U), and there the charge 0 lies 0.19 eV higher by a hydrogen-like estimate, −1 lies 0.20 eV higher and −2 lies 0.04 eV higher.", "Counting from the valence-band top, the study from r²SCAN+rVV10's energies, in the same gap, has (+3/+1) at 0.04 eV; (+1/−2) at 0.68 eV; (−2/−3) at 0.78 eV.", "At a charge of −3, its 4 nearest As (at first 2.63 Å away) move about 0.35 Å inwards. At a charge of +1, one As atom nearby moves 2.5 Å, into the empty site, and then has 3 As at 2.50 Å. At a charge of +3, one As atom nearby moves 2.5 Å, into the empty site, and then has 3 As at 2.48 Å.", "The defect's own relaxation in HSE06 gained 0.01 eV at +3, 0.02 eV at +2, 0.01 eV at +1, 0.02 eV at 0, 0.04 eV at −1, 0.03 eV at −2 and 0.02 eV at −3.", "The following capture's numbers are only for information, and aren't settled, since one of its two states isn't counted as stable. At a charge of +2 the defect can capture a hole from the valence-band top, which frees 0.53 eV. The atoms then move, by 9.2 amu^½ Å in mass-weighted distance, and give 0.74 eV to phonons, which is more than that, so it gives off no light. Of that relaxation, 0.08 eV is the correction for the cell's size, mostly for the ions' polarisation beyond it. The motion and its forces are only those within the cell. By the forces that set off that motion, the phonons' mean energy is 11 meV, and so the Huang–Rhys factor is 66. The two states' parabolas cross 0.01 eV up, which is the classical barrier to capture without light. Any error in HSE06's gap passes into these energies. This capture is at the level (+3/+2), 0.53 eV above the valence-band top and 0.50 eV below the conduction-band bottom. That isn't among the levels above, since the state at a charge of +2 misses being stable by 0.28 eV where it comes nearest. In that state, with one unpaired electron and 35% of the atoms' spin on one In, one As atom nearby moves 2.4 Å, into the empty site, and then has 3 As at 2.48 to 2.52 Å.", "At a charge of −1 or above, the vacancy's holes can bond the anions around it in many ways. So further starting structures brought those anions together, or moved one towards the empty site. The most promising new structures, if any, were also relaxed in r²SCAN+rVV10, and count where it finds them clearly lower. A still lower one isn't ruled out. That near the valence-band top, and at so high a charge, (+3/+1) may not lie in the gap at all, given the error of the correction for the cell's size. That near the conduction-band bottom, and at so high a charge, (+1/−3) may not lie in the gap at all, given the error of the correction for the cell's size.", "At a charge of +1 and +3 it has in effect become As on In's site beside a vacancy of As. No barrier to that change was calculated, so a plain vacancy may persist, with other levels. Only the nearest neighbours are listed, so longer bonds may be left out.", "The remaining notes are on the crystal's structure and ground state.", "At its size, the gap in r²SCAN+rVV10 is typically 20 to 40% too narrow, by our tests, and can be under half the real one."]}, "run_times": {"this_property": ["Our DFT code, r²SCAN single point, 2 runs (8 atoms): 5 s (54 k-points) and 7 s (256 k-points) on 4 vCPUs (AMD EPYC).", "Our DFT code, r²SCAN single point with band energies, 3 runs (8 atoms): from 3 s (5×5×5 k-mesh, bands at 4 k-points) to 12 s (108 k-points, bands at 51 k-points) on 4 vCPUs (AMD EPYC), summing to 20 s.", "Our DFT code, HSE06 single point (8 atoms, 5×5×5 k-mesh): 27 s on 16 vCPUs (AMD EPYC).", "Our DFT code, r²SCAN DFPT Γ-point phonons, permittivity and Born charges with their ground state (8 atoms, 256 k-points, further k-points of its own for the field's response): 51 s on 16 vCPUs (AMD EPYC).", "pydefect, finite-size charge corrections, 61 runs: 2 to 3 s each on 4 vCPUs, summing to 2.4 min.", "Its runs, timed or not, include those on the perfect crystal, and the semilocal search for the defect's structures."]}}